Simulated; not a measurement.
{"formula": "RbNaHfBr6", "space_group": "P-31c", "property": "band gap", "method": {"name": "HSE06, without phonons or spin–orbit coupling, but for the values that name the coupling", "program": "dft"}, "notes": ["HSE06's band edges were sought on its k-mesh, at points where the ground state's bands lie at or near their edges, and where its own levels pointed to a narrower gap. So a place that symmetry doesn't fix is usually taken from those bands, and is only rough.", "The change that spin–orbit coupling makes to the gap is from HSE06 made self-consistent with it.", "Coordinates of k are in the reciprocal axes of the conventional cell."], "values": {"band_gap_eV": 4.7, "gap_type": "indirect", "valence_top_at": "near k = (0.2, 0.2, 0)", "conduction_bottom_at": "Γ", "least_direct_gap_eV": 4.73, "least_direct_gap_at": "Γ", "band_gap_with_spin_orbit_eV": 4.57, "gap_type_with_spin_orbit": "direct, or nearly so", "least_direct_gap_with_spin_orbit_eV": 4.57}, "structure": {"cell": {"a": 7.293, "c": 13.952}, "sites": [["Rb", "2b", 0, 0, 0], ["Na", "2c", "1/3", "2/3", 0.25], ["Hf", "2d", "2/3", "1/3", 0.25], ["Br", "12i", 0.0314, 0.3885, 0.6403]], "relaxed_in": "r²SCAN+rVV10", "starting_structure": "a calculated one from the Alexandria database"}, "ground_state": {"method": "r²SCAN+rVV10", "program": "dft", "energy_above_hull_meV_per_atom": 45, "band_gap_eV": 3.89, "band_gap_with_spin_orbit_eV": 3.76, "magnetic_order": "none"}, "notes_on_the_results": {"on_the_method": {"known_error": "In our tests on ten ionic halides to which it gave 4 to 6 eV, HSE06 was 1.1 to 2.6 eV narrower than the measured band gap."}}, "run_times": {"this_property": ["HSE06 single point with band energies, 2 runs (18 atoms, 12 k-points): 31 s (bands at 1 k-point) and 51 s (bands at 4 k-points) on 16 vCPUs (Intel Xeon).", "HSE06+SOC single point with band energies (18 atoms, 12 k-points, bands at 1 k-point): 1.9 min on 32 vCPUs (Intel Xeon).", "Together these used 82 vCPU-minutes."]}}